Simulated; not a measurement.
{"formula": "GaTiV2O6", "space_group": "R3", "property": "relaxed structure and formation energy", "method": {"name": "r²SCAN+U (U = 1.4 eV on Ti and 1 eV on V)", "program": "dft", "known_error": "On oxides and halides with a U in our tests, it missed measured formation enthalpies by 0.03 eV per atom and volumes by 1% on average. Its competing phases and elements may have used any of our builds. Put on one zero, their energies agreed within 0.13 meV per atom in nine of ten, but about one magnetic run in fifty ended in another state."}, "notes": ["A learned potential took the relaxation's first steps, and DFT finished it. No distortion of lower symmetry was looked for, except any that an order of spins or orbitals brings, so the crystal may be unstable against one.", "The hull is built from a list of measured and predicted phases of these elements, in the same method. Most of those were relaxed by a learned potential and then loosely by DFT, which in a few left the potential's cell as it was.", "The energies of the metals with a U, and of O₂, F₂ and Cl₂, each have a shift that is fitted to measured formation enthalpies.", "A label such as V1 counts that element's sites, in the structure's order.", "Our list of phases has no other structure of this formula, so none was compared.", "Its gap is called direct or indirect in the zone of the magnetic cell, which is twice as large as the crystal's primitive cell and folds its bands.", "In our tests on oxides, the gap in r²SCAN with a U missed measured ones by 0.5 eV on average, and was about as often too wide as too narrow.", "r²SCAN+U can choose the wrong magnetic order, or give one to a crystal that really has none."], "caution": "Some of these results are doubtful; see the notes after them.", "structure": {"cell": {"a": 5.056, "c": 13.846}, "sites": [["Ga", "3a", 0, 0, 0], ["Ti", "3a", 0, 0, 0.4986], ["V", "3a", 0, 0, 0.2951], ["V", "3a", 0, 0, 0.7943], ["O", "9b", 0.0275, 0.6794, 0.5624], ["O", "9b", 0.0431, 0.3583, 0.0597]], "relaxed_in": "r²SCAN+U (U = 1.4 eV on Ti and 1 eV on V)", "before_relaxation": {"source": "a calculated one from the Alexandria database", "space_group": "R3", "cell": {"a": 5.132, "c": 14.073}, "sites": [["Ga", "3a", 0, 0, 0], ["Ti", "3a", 0, 0, 0.4973], ["V", "3a", 0, 0, 0.293], ["V", "3a", 0, 0, 0.7917], ["O", "9b", 0.0258, 0.6825, 0.5594], ["O", "9b", 0.046, 0.359, 0.0571]]}}, "values": {"formation_energy_eV_per_atom": -2.586, "energy_above_hull_meV_per_atom": 62, "band_gap_eV": 0.52, "gap_is_direct": false, "least_direct_gap_eV": 0.53, "density_g_per_cm3": 5.13, "volume_Å3_per_atom": 10.22, "magnetic_order": "antiferromagnetic", "kind_of_order_is_decided_in_this_method": true, "net_moment_μB_per_formula_unit": 0.0, "dimensions_of_bonding": 3, "is_polar": true, "nearest_neighbours_Å": {"Ga–O": 1.9, "Ti–O": 1.91, "V–O": 2.01}, "neighbours": {"Ga": "6 O (3 at 1.90 and 3 at 2.14 Å)", "Ti": "6 O (3 at 1.91 and 3 at 2.11 Å) [TiO₆ octahedron, uneven bonds, angles 77 to 100°]", "V1": "6 O (3 at 2.01 and 3 at 2.03 Å) [VO₆ octahedron, angles 80 to 101°]", "V2": "6 O (3 at 2.07 and 3 at 2.11 Å) [VO₆ octahedron, angles 81 to 101°]", "O1": "1 Ti at 1.91 Å, 2 V at 2.01 and 2.11 Å and 1 Ga at 2.14 Å", "O2": "1 Ga at 1.90 Å, 2 V at 2.03 and 2.07 Å and 1 Ti at 2.11 Å"}, "shortest_distances_of_other_pairs_Å": {"Ti–V": 2.82, "Ga–V": 2.85, "Ga–Ti": 3.71, "V–V": 3.71}, "lowest_mixture_of_other_formulas": [{"formula": "GaV2O4", "space_group": "I4_1/amd", "share_of_atoms": 0.7, "formation_energy_eV_per_atom": -2.368, "structure_is_by_analogy": true}, {"formula": "TiO2", "space_group": "I4_1/amd", "share_of_atoms": 0.3, "formation_energy_eV_per_atom": -3.301, "structure_is_from": "the Materials Project"}], "energy_above_that_mixture_meV_per_atom": 62}, "notes_on_the_results": {"notes": ["Through its 6 O, Ga shares a face with 1 V, edges with 3 V, and corners with 6 Ti and 3 V. Through its 6 O, Ti shares a face with 1 V, edges with 3 V, and corners with 6 Ga and 3 V. Through its 6 O, V1 shares a face with 1 Ti, edges with 3 Ga, and corners with 3 Ti and 6 V (V–O–V 129 to 130°). Through its 6 O, V2 shares a face with 1 Ga, edges with 3 Ti, and corners with 3 Ga and 6 V (V–O–V 129 to 130°).", "The formation energy is relative to α-Ga, Ti's fitted energy, V's fitted energy and O₂'s fitted energy.", "The TiO₂ in the mixture lies 8 meV per atom below its usual form, which is in space group P4_2/mnm (COD 9001681).", "Occupations of the d shells' natural orbitals, out of 1 for each spin, with U = 1.4 eV on Ti and 1 eV on V: Ti, majority 0.28 × 2, 0.21 × 2, 0.20 and minority 0.28 × 2, 0.16, 0.15 × 2; V1, majority 0.98 × 2, 0.25 × 2, 0.18 and minority 0.21 × 2, 0.09, 0.07 × 2; V2, majority 0.90 × 2, 0.86, 0.18 × 2 and minority 0.15 × 2, 0.05 × 3.", "The electrons with a U may settle in several states, and this is the lowest that a search found in this cell."]}, "run_times": {"relaxation_and_ground_state": ["The learned potential PET-OMat, first guess at the structure, which DFT may not use (10 atoms): 6 s on 4 vCPUs (AMD EPYC).", "r²SCAN+U single point, 10 runs: from 8 s (10 atoms, 5×5×5 k-mesh, light settings) to 16 s (20 atoms, 64 k-points, spin-polarised, light settings) on 4 vCPUs (AMD EPYC), summing to 2.0 min.", "r²SCAN+U single point, 10 runs (spin-polarised): from 12 s (20 atoms, 64 k-points, light settings) to 55 s (20 atoms, 256 k-points) on 16 vCPUs (AMD EPYC), summing to 4.0 min.", "r²SCAN+U search for the lowest filling of the orbitals, 2 runs (spin-polarised, light settings): 10 s (20 atoms, 16 k-points) and 40 s (10 atoms, 3×3×3 k-mesh) on 4 vCPUs (AMD EPYC).", "r²SCAN+U relaxation, 4 runs (spin-polarised): from 18 s (10 atoms, 6×6×6 k-mesh, 7 steps) to 91 s (20 atoms, 108 k-points, 10 steps) on 16 vCPUs (AMD EPYC), summing to 3.5 min.", "r²SCAN+U single point with band energies, 2 runs (20 atoms, 256 k-points, spin-polarised): 15 s (bands at 7 k-points) and 37 s (bands at 118 k-points) on 16 vCPUs (AMD EPYC).", "Together these used 2.4 vCPU-hours."]}}